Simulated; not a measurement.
{"formula": "Nd6WO12", "space_group": "R-3", "property": "refractive index and optical absorption", "method": {"name": "r²SCAN by independent particles, moved to HSE06's gap, without excitons, local fields, phonons or spin–orbit coupling", "program": "our DFT code", "known_error": "We have no test with 4f electrons held in the core, and in our tests on 54 other crystals with direct gaps over 1.2 eV, it missed the refractive index measured below the gap by 3% on average."}, "notes": ["If p, d or f levels of W form a band edge, spin–orbit coupling mixes them, which can brighten a weak or forbidden transition, though not one that parity forbids. The 4f electrons of Nd are held in the core, so every transition from or to them is missing, and the real crystal can absorb light below these onsets.", "The onsets share the error of HSE06's gap. In our tests on 35 oxides of early transition metals to which it gave over 4 eV, HSE06's gap was always wider than the measured one, mostly an edge of absorption, by 1.0 eV on average.", "Coordinates of k are in the reciprocal axes of the conventional cell.", "The remaining notes are on the crystal's structure and ground state.", "Nd is calculated as trivalent, with its 4f electrons held in the core, so their moment and levels are left out. Its PAW file is pslibrary's, regenerated with an added f projector that was set by agreement with VASP.", "The gap in r²SCAN is usually too narrow, but the 4f levels that are left out, above all Pr's and Tb's, can really lie inside a wide gap, and make the real one narrower still.", "With spin–orbit coupling a gap in r²SCAN is usually too narrow, so it needn't be nearer the real one than the gap without.", "The ground state's values with spin–orbit coupling are our DFT code's without it, plus the changes that VASP finds in r²SCAN, since our DFT code can't add it with our PAW files that hold 4f electrons in the core."], "caution": "Some of these results are doubtful; see the notes after them.", "values": {"refractive_index_at_long_wavelengths": 2.05, "electronic_permittivity": 4.19, "refractive_index_at_589_nm": 2.09, "refractive_index_at_589_nm_by_polarisation": {"across c": 2.11, "along c": 2.07}, "birefringence_at_long_wavelengths": 0.039, "birefringence_at_589_nm": 0.042, "abbe_number": 30, "onset_of_direct_absorption_at_1_per_μm_eV": 4.47, "onset_above_band_gap_eV": 0.06, "onset_of_direct_absorption_at_10_per_μm_eV": 4.95, "direct_absorption_at_589_nm_per_μm": 0, "efficiency_of_an_ideal_solar_cell_0.5_μm_thick_by_direct_absorption_percent": 0.0}, "structure": {"cell": {"a": 10.142, "c": 9.729}, "sites": [["Nd", "18f", 0.0464, 0.2571, 0.6453], ["W", "3a", 0, 0, 0], ["O", "18f", 0.0368, 0.2259, 0.4031], ["O", "18f", 0.0396, 0.1777, 0.8918]], "relaxed_in": "r²SCAN", "starting_structure": "a calculated one from the Alexandria database"}, "ground_state": {"method": "r²SCAN", "program": "our DFT code", "energy_above_hull_meV_per_atom": 0, "magnetic_order_without_4f_moments": "none"}, "notes_on_the_results": {"notes": ["Every transition is moved up by 1.04 eV, which makes the least direct gap 4.46 eV, as in HSE06. The band gap in HSE06 is 4.40 eV, and without phonons nothing is absorbed between the two.", "The transition across r²SCAN's least direct gap, at a point near k = (0.51, 0.27, 0.02), is weak: its Kane energy 2|p|²/m is 0.02 eV, as a mean over polarisations (0.01 across c and 0.04 along c). The first transition at that point whose mean Kane energy is 1 eV or more lies 2.87 eV higher.", "The polarisations' onsets lie close together: their spread, from where one reaches 1 per μm to where all do, is 0.03 eV.", "Up to 11 eV, the mean ε₂, smoothed by 0.1 eV, has peaks of 4.0 at 5.5 eV, 4.1 at 7.4 eV and 5.9 at 9.3 eV.", "Spin–orbit coupling, which is left out, narrows the least direct gap by an estimated 0.13 eV, and may move the onsets by as much.", "The remaining notes are on the crystal's structure and ground state.", "The ground state's band edges weren't searched for again with spin–orbit coupling, so its gap with that may be too wide."]}, "run_times": {"this_property": ["Our DFT code, HSE06 single point with band energies (19 atoms, 3×3×3 k-mesh, bands at 5 k-points): 75 s on 16 vCPUs (AMD EPYC).", "Our DFT code, r²SCAN single point with independent-particle optics, 2 runs (19 atoms, 81 k-points): 37 s (1 k-point for the optics, 66 empty bands) and 36 min (96 empty bands, k·p interpolation between the k-points) on 4 vCPUs (Intel Xeon).", "Together these used 2.8 vCPU-hours."]}}